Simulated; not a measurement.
{"step": "CH2NH2* → CH2* + NH2*", "face": "C49-TiSi₂(021)", "about": "Part of a network of reactions for the thermal atomic layer deposition of TiSi2 on itself. The slab was cut from the crystal at rev-vdW-DF2's lattice (a = 3.537, b = 13.585, c = 3.572 Å), and is 8.6 Å thick, with its lowest 56% of atoms held and Si outermost. In rev-vdW-DF2 it had the lowest surface energy, by only 0.1%, of 34 endings of 9 low-index faces that aren't polar, each in its smallest cell, at chemical potentials midway between those of the film's equilibria with its two neighbouring solids. In rev-vdW-DF2's tests of this slab with Cl, CO and an adatom, a finer k-mesh than the energies' moved an energy of adsorption by up to 0.010 eV (0.7%), a wider cell (where the site was the same) by 0.01 eV (0.8%), and more held layers by 0.04 eV (3.3%), where the percentages are of those energies' mean size. By rev-vdW-DF2's static energies this ending would take up more Si even at the film's Si-poor limit, so a lone fragment here binds to a face that would probably be partly covered. The solid TiSi2 of a cycle's reactions is the usual form, against which this one's static energy is -0.015 eV an atom in rev-vdW-DF2. The film is taken to be this form of the crystal, though it may grow in another, or be amorphous.", "method": "Plane-wave PAW DFT in our DFT code. rev-vdW-DF2 made the structures and vibrations, from starts that learned potentials proposed, and r²SCAN+rVV10, optB88-vdW and RPBE are single points on those structures. optB88-vdW is close kin to rev-vdW-DF2, so their agreement shows little, and RPBE has no dispersion, so it binds large fragments too weakly. A star marks what is adsorbed. Each fragment is alone in its cell on a clean face, where a film that grows is crowded and rough. Energies are electronic, with no zero-point energy unless they say so. The slab is Ti30Si60, with its lowest 50 atoms held, in a cell of 1.36 nm² by 25 Å, with a dipole correction. Its k-mesh is 2×2 shifted for structures and 3×3 for energies, which are extrapolated from a Gaussian smearing of 0.2 eV. Each energy had a search for lower electronic states. rev-vdW-DF2's also tested for a magnet, and the other methods have spin only where it found one. Wavenumbers are with the slab held still, so by the reduced mass the stretch of a bond to one of its atoms is too low, by up to about half where that atom is much the lighter. Reactants and products are each at their lowest found, and apart, from runs that aren't among those timed here. Atoms count as bonded within 1.22 times the sum of their covalent radii plus 0.1 Å, and hollows of different stacking aren't told apart.", "search": "The learned potential PET-MAD began 18 scans and 40 guesses with the bonds half made, and refined the lowest, which it also tried at 24 other places. Another learned potential climbed from 32 copies of the lowest tops. DFT tried 3 of the lowest paths, and a lower one may exist. Moves between sites and conformers are taken to be faster than the step. One calculator jumped between all these structures, which is the likely cause of any warning on its trajectory's energy.", "known_errors": ["Against 15 barriers of small molecules on Ru, Rh, Ir and NiAl, derived from measurements (three are those of functionals that match molecular beams, one of them RPBE), the mean absolute error was 0.41 eV (46% of the mean size) in rev-vdW-DF2, 0.50 (55%) in r²SCAN+rVV10, 0.35 (39%) in optB88-vdW and 0.16 (18%) in RPBE. On average rev-vdW-DF2 put the 7 from the gas 0.56 eV (77%) too low, the 5 splittings on the surface 0.29 eV (31%) too low and the 3 recombinations 0.28 eV (22%) too high. In rev-vdW-DF2, 29 differences between them of over 0.2 eV (0.87 on average) were 58% off, and 86% had the right sign. So rev-vdW-DF2 missed our pass mark (0.2 eV and 25%, with differences under 50% off and 85% right in sign). RPBE met it. Trends between faces are barely tested. No measured case had a halogen, a precursor or a large ligand, or was on Mo or a silicide.", "A random 162 steps were searched again on PET-MAD alone, about three times as hard and from another seed. In rev-vdW-DF2 its top was over 0.1 eV lower (about 14% of a typical barrier) in 24, and that much higher in 11. Only 10 of the lower ones were converged saddles that lead to the products, and those were at most 0.5 eV lower.", "As a test of the program alone, VASP made r²SCAN+rVV10 single points on the same structures for 1099 steps of smaller fragments without spin. Its barriers differed from our DFT code's by a mean 0.004 eV (0.6% of their mean size), and by at most 0.03."], "outcome": "The top is a saddle that was converged on DFT's forces, with a negative curvature along its mode. DFT relaxations from its two sides gave the structures before and after it. Those could stop at 0.05 eV/Å, so either may be a shelf and no true minimum.", "top_above_the_reactants_eV": {"rev-vdW-DF2": 1.51, "r²SCAN+rVV10": 1.61, "optB88-vdW": 1.49, "RPBE": 1.6, "range": "0.12 eV, 8% of their mean size (0.12 eV without RPBE)"}, "reaction_energy_eV": {"rev-vdW-DF2": -0.79, "r²SCAN+rVV10": -0.91, "optB88-vdW": -0.82, "RPBE": -0.73, "range": "0.18 eV, 22% of their mean size (0.12 eV without RPBE)", "signs": "agree"}, "rates": {"about": "By transition-state theory, at kT/h over the highest in free energy of the top and the two sides, with no tunnelling, diffusion or count of equivalent paths. Where two fragments meet, a constant is per site, and is to be multiplied by both coverages. The adsorbate's atoms vibrate harmonically on a rigid slab, with imaginary modes and those under 50 cm⁻¹ raised to that, which understates the entropy of what is loosely bound.", "°C": [200, 300, 400], "forward": {"rev-vdW-DF2_zero_point_change_to_the_top_eV": -0.12, "rev-vdW-DF2_prefactor_over_the_top_at_300_°C_per_s": "9.5e+12", "log10_rate_constant_per_s": {"rev-vdW-DF2": [-2.0, 0.7, 2.6], "r²SCAN+rVV10": [-3.1, -0.2, 1.8], "optB88-vdW": [-1.7, 0.9, 2.8], "RPBE": [-2.9, -0.1, 1.9], "range": [1.4, 1.1, 1.0], "range_without_RPBE": [1.4, 1.1, 1.0]}}, "backward": {"rev-vdW-DF2_zero_point_change_to_the_top_eV": 0.01, "rev-vdW-DF2_prefactor_over_the_top_at_300_°C_per_s": "7.5e+12", "log10_rate_constant_per_s": {"rev-vdW-DF2": [-11.8, -7.5, -4.4], "r²SCAN+rVV10": [-14.2, -9.4, -6.1], "optB88-vdW": [-11.8, -7.5, -4.5], "RPBE": [-12.1, -7.7, -4.6], "range": [2.4, 1.9, 1.7], "range_without_RPBE": [2.4, 1.9, 1.7]}}}, "in_rev-vdW-DF2": {"apart": {"CH2NH2*": "C to 1 Si; N to 1 Ti", "CH2*": "C to 1 Si and 1 Ti", "NH2*": "N to 1 Si and 1 Ti"}, "along_the_path": {"before": {"eV_against_the_top_on_the_structures_mesh": -1.51, "parting_C1–N4_Å": 1.48, "bonded": "C to 1 Si; N to 1 Ti"}, "top": {"eV_against_the_top_on_the_structures_mesh": 0.0, "parting_C1–N4_Å": 1.99, "bonded": "C to 1 Si and 1 Ti; N to 1 Si and 1 Ti"}, "after": {"eV_against_the_top_on_the_structures_mesh": -1.29, "parting_C1–N4_Å": 2.84, "bonded": "C to 1 Si and 1 Ti; N to 1 Si and 1 Ti"}}, "at_the_top": {"bonds_to_the_slab_Å": {"C1–Si(s)": [1.86], "C1–Ti(s)": [2.6], "N4–Ti(s)": [2.13], "N4–Si(s)": [2.36]}, "own_bonds_Å": {"C1–H2": 1.1, "C1–H3": 1.1, "N4–H5": 1.03, "N4–H6": 1.03}, "bader_charge_e": -0.96, "bader_charges_e": {"C1": -0.76, "H2": 0.06, "H3": 0.05, "N4": -1.06, "H5": 0.37, "H6": 0.39}, "work_function_eV": {"clean": 4.95, "with_it": 4.41}, "d_band_centre_of_the_bonded_atoms_when_clean_eV": 1.01, "largest_move_of_a_slab_atom_Å": 0.54, "wavenumbers_cm-1": "553i 151 186 224 396 544 551 618 827 867 966 979 1312 1477 2989 3074 3284 3406", "structure_Å": "C1 0.00 0.00 1.06; H2 0.95 -0.40 1.43; H3 -0.72 0.18 1.87; N4 0.35 1.95 0.93; H5 -0.61 2.20 1.17; H6 0.93 2.06 1.77; Ti(s) 1.04 1.26 -0.97; Si(s) -0.75 -0.79 -0.45; Si(s) 1.20 4.01 0.16"}}, "run_times": ["a search for a fragment's poses with the learned potential PET-MAD (96 atoms): 177 s on 16 vCPUs (AMD EPYC).", "a search for a step's saddles with the learned potential PET-MAD (96 atoms): 766 s on 16 vCPUs (AMD EPYC).", "rev-vdW-DF2 search for a saddle and its ends in our DFT code, with the learned potential PET-MAD choosing the steps (96 atoms): 666 s on 16 vCPUs (AMD EPYC).", "rev-vdW-DF2 relaxation of a slab in our DFT code (90 atoms): 52 s on 16 vCPUs (Intel Xeon).", "rev-vdW-DF2 single point on a slab in our DFT code, with a search for lower electronic states, 3 runs (90 to 96 atoms): 31 to 283 s each on 16 vCPUs (AMD EPYC, Intel Xeon).", "r²SCAN+rVV10 single point on a slab in our DFT code, with a search for lower electronic states, 2 runs (90 to 96 atoms): 119 to 259 s each on 16 vCPUs (AMD EPYC, Intel Xeon).", "optB88-vdW single point on a slab in our DFT code, with a search for lower electronic states, 2 runs (90 to 96 atoms): 33 to 55 s each on 16 vCPUs (AMD EPYC).", "RPBE single point on a slab in our DFT code, with a search for lower electronic states, 2 runs (90 to 96 atoms): 44 to 117 s each on 16 vCPUs (AMD EPYC, Intel Xeon).", "searches for saddles and their ends with a learned potential, and not DFT (96 atoms): 21 s on one shared H100.", "rev-vdW-DF2 force constants of an adsorbate by finite differences in our DFT code (96 atoms): 514 s on 16 vCPUs (AMD EPYC)."]}